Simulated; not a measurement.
{"material": "amorphous Al₀.₅Zr₀.₅O₁.₂₇N₀.₃₂ on monolayer MoTe₂", "family": "amorphous insulators on monolayer channels", "design": {"channel": "MoTe2", "host": "Al", "guest": "Zr", "share": 0.5, "nitrogen": 0.2}, "what": "one cell of amorphous Al₀.₅Zr₀.₅O₁.₂₇N₀.₃₂", "formula": "Al22Zr22N14O56", "method": "Quenched from the melt with the learned potential PET-MAD, which also gave the vibrations, and relaxed with its cell in r²SCAN (our DFT code). The gap with vibrations is from one snapshot, so its difference from the gap at rest is noisy. A gap is at Γ. It passes over one filled level for every 20 anions, and up to as many empty ones that are spread over fewer than ten atoms. The optical permittivity is from r²SCAN in VASP.", "check_against_measurements": {"summary": "This method failed its check, against 20 barriers for holes by photoemission on MoS₂ and WS₂ of one or more layers. A change of insulator was 1.31 eV off (root mean square), where 0.5 was allowed and predicting no change gives 1.28. The values were 1.0 eV off, and the worst, one each of TiO₂ and ZnO, 2.5 eV. Three changes of channel on silica were 0.95 eV off, against 0.57. Six conduction edges by internal photoemission were from 0.4 eV too low to 1.4 eV too high. These figures are from before hydrogen was tethered to the anions in the melt. The channel's gap, which the barrier for electrons subtracts, is unchecked, as are the density, the permittivity and the bonds.", "properties": {}}, "caveats": ["By our own rule, a cell is partly crystallised if its cations' strongest Bragg peak is over half a perfect crystal's. Glassy ones have 0.15 to 0.4 of it, and some lie between.", "The hybrid's gaps of these glasses can miss those of real films by about 2 eV either way. Silica's is 9.9 eV against a measured 8.9 (Afanas'ev and Stesmans, 2000)."], "quench_ps": 14.4, "partly_crystallised": false, "density_g_cm3": 4.277, "optical_permittivity_zz": 4.12, "gap_ev": {"r2scan": 3.502, "hse06": 4.386, "dielectric_dependent_pbe0": 5.079, "dielectric_dependent_pbe0_with_vibrations": 5.034}, "cations": {"Al": {"anions_around": 4.364, "median_bond_angstrom": 1.813}, "Zr": {"anions_around": 6.227, "median_bond_angstrom": 2.155}}, "largest_force_left_ev_angstrom": 0.014, "structure_from_learned_potential": {"lattice_angstrom": [[11.317, 0.0, 0.0], [0.0, 11.317, 0.0], [0.0, 0.0, 11.317]], "sites_fractional": [["O", 0.516, 0.8355, 0.6887], ["O", 0.2701, 0.0162, 0.417], ["O", 0.1998, 0.4604, 0.5361], ["O", 0.4044, 0.2057, 0.9016], ["Al", 0.16, 0.7366, 0.7478], ["Al", 0.9213, 0.8651, 0.3925], ["Al", 0.0346, 0.4365, 0.5491], ["Zr", 0.7599, 0.9186, 0.81], ["O", 0.0774, 0.3476, 0.1991], ["O", 0.2445, 0.7042, 0.4521], ["N", 0.6322, 0.0682, 0.8629], ["Zr", 0.8889, 0.0738, 0.5922], ["Zr", 0.5231, 0.8533, 0.036], ["N", 0.0835, 0.3602, 0.6996], ["O", 0.4082, 0.9788, 0.9176], ["Zr", 0.833, 0.7853, 0.0977], ["Al", 0.8746, 0.5838, 0.4076], ["O", 0.0335, 0.3123, 0.442], ["O", 0.6008, 0.7047, 0.4633], ["Al", 0.3818, 0.3556, 0.8625], ["O", 0.4646, 0.764, 0.2877], ["Al", 0.0083, 0.4139, 0.3207], ["O", 0.2553, 0.8435, 0.2227], ["Al", 0.7153, 0.4866, 0.2423], ["O", 0.0107, 0.4029, 0.9443], ["O", 0.5194, 0.1453, 0.6507], ["Al", 0.6347, 0.7377, 0.3014], ["O", 0.6688, 0.4767, 0.4824], ["O", 0.5178, 0.4238, 0.8997], ["O", 0.2134, 0.2296, 0.0702], ["O", 0.934, 0.5517, 0.792], ["N", 0.0482, 0.5583, 0.3925], ["O", 0.0655, 0.7089, 0.6237], ["Al", 0.0817, 0.7062, 0.4632], ["O", 0.6519, 0.7815, 0.1425], ["N", 0.0682, 0.0624, 0.5829], ["N", 0.3659, 0.3783, 0.7016], ["O", 0.5125, 0.5894, 0.7141], ["O", 0.319, 0.0298, 0.6783], ["Zr", 0.6266, 0.8636, 0.5353], ["Zr", 0.1147, 0.4891, 0.8279], ["Zr", 0.6865, 0.308, 0.455], ["O", 0.4253, 0.4448, 0.1078], ["Zr", 0.5772, 0.1733, 0.2206], ["O", 0.7682, 0.638, 0.2932], ["O", 0.9165, 0.831, 0.7862], ["O", 0.8967, 0.5222, 0.5619], ["O", 0.8932, 0.7347, 0.4762], ["Zr", 0.4195, 0.1188, 0.4606], ["O", 0.6898, 0.8792, 0.3592], ["Zr", 0.2294, 0.418, 0.1113], ["Al", 0.6005, 0.4775, 0.7814], ["Zr", 0.7841, 0.1213, 0.018], ["O", 0.746, 0.0846, 0.1927], ["N", 0.826, 0.938, 0.9859], ["O", 0.1511, 0.8871, 0.7812], ["O", 0.8521, 0.4373, 0.3224], ["Zr", 0.0948, 0.9162, 0.203], ["Al", 0.1667, 0.0225, 0.7018], ["O", 0.7238, 0.7573, 0.6755], ["Zr", 0.4715, 0.9982, 0.7481], ["Al", 0.5666, 0.3923, 0.0465], ["O", 0.0778, 0.8453, 0.3877], ["Al", 0.749, 0.0234, 0.3355], ["O", 0.2881, 0.5182, 0.2739], ["N", 0.6038, 0.2362, 0.0524], ["O", 0.7951, 0.2273, 0.5836], ["Zr", 0.9804, 0.2391, 0.8544], ["O", 0.6199, 0.3535, 0.6931], ["N", 0.9628, 0.155, 0.0231], ["O", 0.6401, 0.1236, 0.3944], ["Zr", 0.8356, 0.4935, 0.9384], ["Al", 0.2288, 0.332, 0.6216], ["O", 0.5078, 0.2955, 0.4833], ["O", 0.2561, 0.4173, 0.9259], ["Al", 0.0532, 0.6671, 0.0215], ["O", 0.1074, 0.6685, 0.8765], ["N", 0.0808, 0.0869, 0.2591], ["O", 0.7041, 0.5788, 0.8307], ["O", 0.7214, 0.9854, 0.6362], ["Al", 0.2558, 0.5484, 0.4225], ["Al", 0.3726, 0.542, 0.6544], ["Zr", 0.8902, 0.6739, 0.6737], ["Al", 0.5492, 0.5609, 0.4434], ["Al", 0.5221, 0.12, 0.9732], ["Al", 0.4871, 0.2971, 0.6348], ["O", 0.4054, 0.5441, 0.4982], ["O", 0.0272, 0.8197, 0.0489], ["N", 0.8745, 0.0849, 0.7917], ["Zr", 0.4142, 0.6152, 0.1868], ["Al", 0.6009, 0.7113, 0.7646], ["O", 0.6195, 0.8072, 0.8907], ["N", 0.7971, 0.3008, 0.8785], ["Zr", 0.3261, 0.8502, 0.3788], ["N", 0.8971, 0.6253, 0.0429], ["N", 0.1269, 0.1129, 0.8354], ["O", 0.4187, 0.164, 0.2951], ["O", 0.563, 0.5627, 0.2813], ["O", 0.2702, 0.2222, 0.5182], ["Al", 0.0723, 0.1947, 0.1408], ["Zr", 0.715, 0.1998, 0.7574], ["O", 0.4744, 0.9405, 0.475], ["O", 0.42, 0.7159, 0.0434], ["O", 0.1544, 0.9879, 0.0388], ["Zr", 0.1243, 0.1356, 0.4305], ["O", 0.5202, 0.0232, 0.105], ["O", 0.6519, 0.336, 0.2779], ["Zr", 0.2563, 0.0986, 0.9536], ["Zr", 0.0111, 0.9616, 0.9132], ["O", 0.9113, 0.8564, 0.2376], ["O", 0.6958, 0.4752, 0.0831], ["O", 0.1584, 0.5716, 0.0849], ["O", 0.2611, 0.6188, 0.7249], ["N", 0.8763, 0.0127, 0.4276]]}, "structure_after_r2scan": {"lattice_angstrom": [[11.243, 0.093, -0.091], [0.093, 11.03, -0.04], [-0.091, -0.04, 11.562]], "sites_fractional": [["O", 0.5202, 0.8397, 0.6827], ["O", 0.271, 0.0129, 0.4027], ["O", 0.1974, 0.4559, 0.5385], ["O", 0.405, 0.2007, 0.895], ["Al", 0.1559, 0.7338, 0.7526], ["Al", 0.9174, 0.8688, 0.3888], ["Al", 0.0338, 0.4297, 0.5482], ["Zr", 0.7642, 0.9175, 0.8096], ["O", 0.0785, 0.348, 0.1992], ["O", 0.2423, 0.703, 0.4634], ["N", 0.6364, 0.0732, 0.8627], ["Zr", 0.8896, 0.0759, 0.5901], ["Zr", 0.5256, 0.8564, 0.027], ["N", 0.0839, 0.3532, 0.6971], ["O", 0.4045, 0.9637, 0.9096], ["Zr", 0.8345, 0.7838, 0.0982], ["Al", 0.8733, 0.5834, 0.4075], ["O", 0.032, 0.3054, 0.4394], ["O", 0.5892, 0.71, 0.4577], ["Al", 0.3795, 0.355, 0.8598], ["O", 0.4642, 0.7844, 0.2807], ["Al", 0.0086, 0.4108, 0.3202], ["O", 0.2508, 0.7964, 0.2347], ["Al", 0.7096, 0.492, 0.2408], ["O", 0.0159, 0.4035, 0.9427], ["O", 0.5186, 0.1414, 0.6484], ["Al", 0.6286, 0.7411, 0.2958], ["O", 0.6656, 0.4819, 0.4768], ["O", 0.5114, 0.4291, 0.9026], ["O", 0.2218, 0.2246, 0.0778], ["O", 0.9326, 0.5464, 0.7901], ["N", 0.0487, 0.5573, 0.3944], ["O", 0.0632, 0.7088, 0.6273], ["Al", 0.0782, 0.7091, 0.4695], ["O", 0.6545, 0.7903, 0.1411], ["N", 0.0692, 0.0604, 0.5879], ["N", 0.3655, 0.3751, 0.7012], ["O", 0.5073, 0.5923, 0.7157], ["O", 0.3134, 0.0199, 0.6743], ["Zr", 0.6302, 0.8646, 0.533], ["Zr", 0.1187, 0.4839, 0.8231], ["Zr", 0.6892, 0.3107, 0.4496], ["O", 0.4183, 0.4551, 0.109], ["Zr", 0.5739, 0.179, 0.214], ["O", 0.7659, 0.6407, 0.2948], ["O", 0.916, 0.8207, 0.7939], ["O", 0.8963, 0.5185, 0.5585], ["O", 0.895, 0.7376, 0.4755], ["Zr", 0.4219, 0.1246, 0.4511], ["O", 0.7002, 0.88, 0.3617], ["Zr", 0.239, 0.4152, 0.1155], ["Al", 0.5944, 0.4804, 0.7887], ["Zr", 0.7886, 0.1239, 0.0209], ["O", 0.7435, 0.0865, 0.1911], ["N", 0.8281, 0.9382, 0.985], ["O", 0.1455, 0.886, 0.7882], ["O", 0.8502, 0.4345, 0.3223], ["Zr", 0.099, 0.905, 0.2064], ["Al", 0.1643, 0.0224, 0.709], ["O", 0.7234, 0.7511, 0.6706], ["Zr", 0.4656, 0.9991, 0.748], ["Al", 0.5605, 0.409, 0.0493], ["O", 0.0763, 0.8498, 0.3915], ["Al", 0.7503, 0.0295, 0.3334], ["O", 0.2876, 0.5096, 0.2814], ["N", 0.6035, 0.2485, 0.0541], ["O", 0.7933, 0.2334, 0.5847], ["Zr", 0.9859, 0.2358, 0.8573], ["O", 0.6195, 0.3562, 0.7007], ["N", 0.9691, 0.1506, 0.0224], ["O", 0.6358, 0.1265, 0.3888], ["Zr", 0.837, 0.4931, 0.9379], ["Al", 0.2295, 0.324, 0.6205], ["O", 0.5108, 0.2981, 0.4866], ["O", 0.2538, 0.4121, 0.9271], ["Al", 0.0617, 0.662, 0.0236], ["O", 0.1082, 0.6642, 0.8799], ["N", 0.082, 0.0801, 0.256], ["O", 0.7018, 0.5806, 0.8339], ["O", 0.7329, 0.9815, 0.6347], ["Al", 0.2475, 0.5429, 0.4233], ["Al", 0.3695, 0.5417, 0.6508], ["Zr", 0.8896, 0.669, 0.6736], ["Al", 0.54, 0.5621, 0.4331], ["Al", 0.53, 0.1334, 0.969], ["Al", 0.4915, 0.2969, 0.6348], ["O", 0.4027, 0.5414, 0.4991], ["O", 0.0286, 0.8172, 0.052], ["N", 0.8815, 0.084, 0.7888], ["Zr", 0.3781, 0.6445, 0.187], ["Al", 0.6008, 0.7134, 0.7597], ["O", 0.6215, 0.8093, 0.8845], ["N", 0.7994, 0.3001, 0.8866], ["Zr", 0.33, 0.845, 0.3898], ["N", 0.9052, 0.6203, 0.046], ["N", 0.1341, 0.1104, 0.8451], ["O", 0.417, 0.1728, 0.2905], ["O", 0.5524, 0.577, 0.2762], ["O", 0.2682, 0.2153, 0.5141], ["Al", 0.0779, 0.1922, 0.1419], ["Zr", 0.7198, 0.2028, 0.7605], ["O", 0.4759, 0.943, 0.4734], ["O", 0.42, 0.721, 0.0399], ["O", 0.1655, 0.9777, 0.0477], ["Zr", 0.1161, 0.1243, 0.4299], ["O", 0.512, 0.0333, 0.0921], ["O", 0.6456, 0.3423, 0.2768], ["Zr", 0.2645, 0.0889, 0.9625], ["Zr", 0.0163, 0.9568, 0.9203], ["O", 0.9151, 0.8561, 0.2364], ["O", 0.6943, 0.4855, 0.0847], ["O", 0.1823, 0.5857, 0.0924], ["O", 0.2573, 0.6137, 0.7274], ["N", 0.8833, 0.0266, 0.4221]]}, "run_times": ["r²SCAN and HSE06 on the channel in our DFT code, 2 runs (3 to 12 atoms): 17 to 235 s each on 16 vCPUs (AMD EPYC, Intel Xeon).", "melt, quench and vibrations of the glass with PET-MAD, 6 runs (114 atoms): 2,313 to 2,635 s each on 4 vCPUs (AMD EPYC).", "r²SCAN relaxation of the glass in our DFT code, 6 runs (114 atoms): 119 to 658 s each on 16 vCPUs (AMD EPYC).", "levels of the glass in our DFT code, once with HSE06 and twice with dielectric-dependent PBE0, 6 runs (114 atoms): 182 to 425 s each on 16 vCPUs (AMD EPYC, Intel Xeon).", "melt and quench of the film with PET-MAD, 16 runs (167 atoms): 1,622 to 3,018 s each on 4 vCPUs (AMD EPYC, Intel Xeon).", "relaxation of the sheet on the film with PET-MAD and D3, 16 runs (203 atoms): 505 to 821 s each on 4 vCPUs (AMD EPYC).", "r²SCAN+rVV10 relaxation of the stack in our DFT code, 16 runs (203 atoms): 122 to 221 s each on 16 vCPUs (AMD EPYC, Intel Xeon)."]}